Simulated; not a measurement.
{"formula": "SrNiGa", "space_group": "P4/nmm", "property": "Bader charges", "method": {"name": "r²SCAN, with Bader's analysis of the density", "program": "our DFT code", "known_error": "In our tests on over 100 crystals, our DFT code's and VASP's mean charges of an element differed by 0.01 e in the median, and by about 0.3 e at most, in perchlorates, where our DFT code's match a calculation with all the electrons."}, "notes": ["A Bader charge is not an oxidation state: in a salt it's usually smaller, and in an alloy it also counts how the atoms share the space.", "Our own script averages the atoms' charges, and gives any maximum of the density on a bond between two like atoms of a non-metal or metalloid to those atoms.", "Electrons between the atoms, as in an electride, count as an atom's unless the density has a maximum there."], "values": {"mean_charges_e": {"Sr": 1.25, "Ni": -0.57, "Ga": -0.68}, "mean_basin_volumes_Å3": {"Sr": 23.4, "Ni": 16.9, "Ga": 29.0}}, "structure": {"origin_choice": 2, "cell": {"a": 4.342, "c": 7.353}, "sites": [["Sr", "2c", 0.25, 0.25, 0.3067], ["Ni", "2a", 0.75, 0.25, 0], ["Ga", "2c", 0.25, 0.25, 0.8552]], "relaxed_in": "r²SCAN", "starting_structure": "a calculated one from the Alexandria database"}, "ground_state": {"method": "r²SCAN", "program": "our DFT code", "energy_above_hull_meV_per_atom": 36, "magnetic_order": "none"}, "run_times": {"this_property": ["Our DFT code, r²SCAN single point with Bader charges (6 atoms, 640 k-points): 20 s on 4 vCPUs (AMD EPYC)."]}}